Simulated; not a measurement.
{"formula": "CaMgSiO4", "space_group": "Pnma", "property": "relaxed structure and ground state", "method": {"name": "vdW-DF2", "program": "VASP 6.6.1", "in_general": "The crystal is relaxed with density functional theory in VASP, a plane-wave PAW code, using vdW-DF2, a nonlocal van der Waals functional, with spin. DFT starts from a learned potential's guess (PET-MAD or PET-OMat) where that lies near the starting structure, and from the starting structure too where the guess goes far. A few collinear magnetic orders are tried wherever a moment survives, and the relaxation keeps the starting symmetry unless such an order lowers it. All this is at 0 K, for perfectly ordered crystals, without zero-point energy, spin–orbit coupling or a Hubbard U. VASP gives the energies, forces and stresses, and our own optimiser moves the atoms and the cell, with the stress corrected for the finite cutoff."}, "values": {"volume_Å3_per_atom": 12.79, "density_g_per_cm3": 2.9, "formation_energy_eV_per_atom": -3.251, "band_gap_eV": 4.49, "least_direct_gap_eV": 4.49, "magnetic_order": "none"}, "structure": {"cell": {"a": 11.268, "b": 6.471, "c": 4.911}, "sites": [["Ca", "4c", 0.2222, 0.25, 0.4781], ["Mg", "4a", 0, 0, 0], ["Si", "4c", 0.4178, 0.25, 0.9111], ["O", "4c", 0.0503, 0.25, 0.7482], ["O", "4c", 0.4219, 0.25, 0.2447], ["O", "8d", 0.1476, 0.5449, 0.2714]], "relaxed_in": "vdW-DF2", "starting_structure": "a measured one from the Crystallography Open Database", "before_relaxation": {"space_group": "Pnma", "cell": {"a": 11.11, "b": 6.389, "c": 4.828}, "sites": [["Ca", "4c", 0.2232, 0.25, 0.4775], ["Mg", "4a", 0, 0, 0], ["Si", "4c", 0.4184, 0.25, 0.911], ["O", "4c", 0.051, 0.25, 0.746], ["O", "4c", 0.4223, 0.25, 0.2457], ["O", "8d", 0.1475, 0.5457, 0.2733]]}}, "measured": ["Measured at an unlisted temperature: a = 11.110 Å, b = 6.389 Å and c = 4.828 Å (Pilati et al., Acta Crystallographica B, 1995; COD 2101344). The relaxed volume is 4.5% larger. In the measured cell, the relaxed fractional coordinates put every atom within 0.02 Å of its measured place."], "notes_on_the_results": {"notes": ["Relaxed CaMgSiO₄: space group Pnma, 28 atoms in the primitive cell, 12.79 Å³ per atom, 2.90 g/cm³", "Neighbours: Ca has 6 O at 2.32 to 2.53 Å [CaO₆ octahedron, angles 66 to 111°]. Mg has 6 O (2 at 2.11, 2 at 2.15 and 2 at 2.23 Å) [MgO₆ octahedron, angles 75 to 105°]. Si has 4 O (1 at 1.64, 2 at 1.67 and 1 at 1.69 Å) [SiO₄ tetrahedron, angles 102 to 116°]. O1 has 1 Si at 1.69 Å, 2 Mg at 2.11 Å and 1 Ca at 2.35 Å. O2 has 1 Si at 1.64 Å, 2 Mg at 2.23 Å and 1 Ca at 2.53 Å. O3 has 1 Si at 1.67 Å, 1 Mg at 2.15 Å and 2 Ca at 2.32 and 2.45 Å. The shortest Mg–Si distance is 2.75 Å, Ca–Si 3.06 Å, Mg–Mg 3.24 Å, Ca–Mg 3.52 Å and Si–Si 3.83 Å.", "Formation energy: −3.251 eV per atom, from fcc Ca (space group Fm-3m), hcp Mg (space group P6_3/mmc), Si (space group Fd-3m) and O₂ molecules.", "Magnetism: no moments survive from a start with parallel spins.", "Band gap (vdW-DF2): 4.49 eV, direct, at Γ."]}, "run_times": {"this_calculation": ["VASP, vdW-DF2 single point, 2 runs (28 atoms): 2.1 min (18 k-points, spin-polarised, light settings) and 2.5 min (60 k-points) on 32 vCPUs (AMD EPYC).", "The learned potential PET-OMat, finite-difference Hessian to precondition DFT's relaxation (28 atoms): 11 s on 4 vCPUs (Intel Xeon).", "VASP, vdW-DF2 relaxation (28 atoms, 18 k-points, 4 steps): 3.6 min on 32 vCPUs (AMD EPYC).", "VASP, vdW-DF2 single point with band energies (28 atoms, 24 k-points, bands at 70 k-points): 5.0 min on 32 vCPUs (AMD EPYC).", "Together these used 7.1 vCPU-hours."]}}